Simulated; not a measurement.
{"formula": "SrPdF5", "space_group": "C2/c", "property": "infrared spectrum", "method": {"name": "r²SCAN, from the harmonic vibrations at Γ and the Born charges, with those charges from Berry phases, and with the electronic permittivity in HSE06", "program": "dft", "known_error": "In our tests of r²SCAN on 200 measured infrared and Raman lines of 41 crystals, half of the frequencies were within 1.6% and nine in ten within 7%, soft ones worst, but no intensity was compared with a measurement; none of those tests was on a magnet."}, "notes": ["In our tests HSE06's electronic permittivity was 5% below the measured one in MnO, and 7 to 25% below PBEsol+U's in four oxides.", "By symmetry, the optical modes are 8Ag + 10Bg, seen in Raman spectra alone; and 10Au + 11Bu, seen in infrared spectra alone.", "Only a few kinds of bond are examined in naming a mode's motion, so it may also stretch others.", "The lines are at their harmonic, transverse frequencies. Stability away from Γ wasn't calculated. Intensities are areas, averaged over directions and for a mole of the formula as it's written. A relative one has the largest as 100, and is null where symmetry forbids the line. Brackets give the direction of the field that is absorbed. Only the main shares of the kinetic energy are given.", "The remaining notes are on the crystal's structure and ground state.", "r²SCAN can choose the wrong magnetic order, or give one to a crystal that really has none."], "caution": "Some of these results are doubtful; see the notes after them.", "values": {"infrared_active_lines": 21, "strongest_line_cm-1": 564, "its_intensity_km_per_mol": 594, "total_intensity_km_per_mol": 1894, "highest_polar_longitudinal_frequency_cm-1": 655, "lines": [{"frequency_cm-1": 12, "symmetry": "Bg", "relative_intensity": null, "raman_active": true, "kinetic_energy": "F 100%"}, {"frequency_cm-1": 36, "symmetry": "Ag", "relative_intensity": null, "raman_active": true, "kinetic_energy": "F 100%"}, {"frequency_cm-1": 39, "symmetry": "Bg", "relative_intensity": null, "raman_active": true, "kinetic_energy": "F 100%"}, {"frequency_cm-1": 93, "symmetry": "Bu (⊥ b)", "relative_intensity": 0, "raman_active": false, "kinetic_energy": "Pd 50%, F 49%"}, {"frequency_cm-1": 104, "symmetry": "Ag", "relative_intensity": null, "raman_active": true, "kinetic_energy": "F 77%, Sr 23%"}, {"frequency_cm-1": 111, "symmetry": "Ag", "relative_intensity": null, "raman_active": true, "kinetic_energy": "Sr 69%, F 31%"}, {"frequency_cm-1": 112, "symmetry": "Bu (⊥ b)", "relative_intensity": 6, "raman_active": false, "kinetic_energy": "Sr 56%, F 25%, Pd 19%"}, {"frequency_cm-1": 118, "symmetry": "Au (∥ b)", "relative_intensity": 1, "raman_active": false, "kinetic_energy": "F 49%, Pd 44%"}, {"frequency_cm-1": 145, "symmetry": "Bg", "relative_intensity": null, "raman_active": true, "kinetic_energy": "Sr 95%"}, {"frequency_cm-1": 147, "symmetry": "Au (∥ b)", "relative_intensity": 5, "raman_active": false, "kinetic_energy": "F 47%, Pd 38%"}, {"frequency_cm-1": 153, "symmetry": "Au (∥ b)", "relative_intensity": 10, "raman_active": false, "kinetic_energy": "F 48%, Sr 37%"}, {"frequency_cm-1": 162, "symmetry": "Bg", "relative_intensity": null, "raman_active": true, "kinetic_energy": "Sr 78%, F 22%"}, {"frequency_cm-1": 171, "symmetry": "Bu (⊥ b)", "relative_intensity": 14, "raman_active": false, "kinetic_energy": "Sr 53%, F 41%"}, {"frequency_cm-1": 186, "symmetry": "Ag", "relative_intensity": null, "raman_active": true, "kinetic_energy": "F 100%"}, {"frequency_cm-1": 189, "symmetry": "Bg", "relative_intensity": null, "raman_active": true, "kinetic_energy": "F 76%, Sr 24%"}, {"frequency_cm-1": 193, "symmetry": "Bu (⊥ b)", "relative_intensity": 3, "raman_active": false, "kinetic_energy": "F 87%"}, {"frequency_cm-1": 197, "symmetry": "Ag", "relative_intensity": null, "raman_active": true, "kinetic_energy": "F 99%"}, {"frequency_cm-1": 212, "symmetry": "Bg", "relative_intensity": null, "raman_active": true, "kinetic_energy": "F 100%"}, {"frequency_cm-1": 215, "symmetry": "Au (∥ b)", "relative_intensity": 8, "raman_active": false, "kinetic_energy": "F 90%"}, {"frequency_cm-1": 216, "symmetry": "Bu (⊥ b)", "relative_intensity": 0, "raman_active": false, "kinetic_energy": "F 76%, Pd 20%"}, {"frequency_cm-1": 219, "symmetry": "Bg", "relative_intensity": null, "raman_active": true, "kinetic_energy": "F 99%"}, {"frequency_cm-1": 231, "symmetry": "Au (∥ b)", "relative_intensity": 0, "raman_active": false, "kinetic_energy": "F 79%, Pd 18%"}, {"frequency_cm-1": 235, "symmetry": "Bu (⊥ b)", "relative_intensity": 0, "raman_active": false, "kinetic_energy": "F 83%, Pd 16%"}, {"frequency_cm-1": 237, "symmetry": "Au (∥ b)", "relative_intensity": 0, "raman_active": false, "kinetic_energy": "F 72%, Pd 28%"}, {"frequency_cm-1": 250, "symmetry": "Bu (⊥ b)", "relative_intensity": 0, "raman_active": false, "kinetic_energy": "F 65%, Pd 29%"}, {"frequency_cm-1": 254, "symmetry": "Au (∥ b)", "relative_intensity": 0, "raman_active": false, "kinetic_energy": "F 67%, Pd 33%"}, {"frequency_cm-1": 255, "symmetry": "Ag", "relative_intensity": null, "raman_active": true, "kinetic_energy": "F 92%"}, {"frequency_cm-1": 283, "symmetry": "Bu (⊥ b)", "relative_intensity": 25, "raman_active": false, "kinetic_energy": "F 79%"}, {"frequency_cm-1": 316, "symmetry": "Bg", "relative_intensity": null, "raman_active": true, "kinetic_energy": "F 100%", "motion": "stretches Pd–F"}, {"frequency_cm-1": 324, "symmetry": "Au (∥ b)", "relative_intensity": 2, "raman_active": false, "kinetic_energy": "F 65%, Pd 34%"}, {"frequency_cm-1": 426, "symmetry": "Bu (⊥ b)", "relative_intensity": 72, "raman_active": false, "kinetic_energy": "F 86%", "motion": "stretches Pd–F"}, {"frequency_cm-1": 434, "symmetry": "Ag", "relative_intensity": null, "raman_active": true, "kinetic_energy": "F 100%", "motion": "stretches Pd–F"}, {"frequency_cm-1": 434, "symmetry": "Bg", "relative_intensity": null, "raman_active": true, "kinetic_energy": "F 100%", "motion": "stretches Pd–F"}, {"frequency_cm-1": 497, "symmetry": "Au (∥ b)", "relative_intensity": 69, "raman_active": false, "kinetic_energy": "F 71%, Pd 29%", "motion": "stretches Pd–F"}, {"frequency_cm-1": 498, "symmetry": "Bu (⊥ b)", "relative_intensity": 0, "raman_active": false, "kinetic_energy": "F 71%, Pd 29%", "motion": "stretches Pd–F"}, {"frequency_cm-1": 551, "symmetry": "Bg", "relative_intensity": null, "raman_active": true, "kinetic_energy": "F 99%", "motion": "stretches Pd–F"}, {"frequency_cm-1": 564, "symmetry": "Bu (⊥ b)", "relative_intensity": 100, "raman_active": false, "kinetic_energy": "F 74%, Pd 25%", "motion": "stretches Pd–F"}, {"frequency_cm-1": 575, "symmetry": "Ag", "relative_intensity": null, "raman_active": true, "kinetic_energy": "F 100%", "motion": "stretches Pd–F"}, {"frequency_cm-1": 591, "symmetry": "Au (∥ b)", "relative_intensity": 1, "raman_active": false, "kinetic_energy": "F 77%, Pd 23%", "motion": "stretches Pd–F"}]}, "structure": {"cell": {"a": 9.561, "b": 6.575, "c": 8.405, "beta": 116.18}, "sites": [["Sr", "4e", 0, 0.4534, 0.25], ["Pd", "4a", 0, 0, 0], ["F", "4e", 0, 0.0707, 0.25], ["F", "8f", 0.0079, 0.2987, 0.9771], ["F", "8f", 0.2248, 0.0136, 0.6141]], "relaxed_in": "r²SCAN", "starting_structure": "a calculated one from the Alexandria database"}, "ground_state": {"method": "r²SCAN", "program": "dft", "energy_above_hull_meV_per_atom": 27, "magnetic_order": "antiferromagnetic"}, "notes_on_the_results": {"notes": ["The Born charges, as means over directions and each element's atoms, are 2.67 for Sr, 2.90 for Pd and −1.11 for F. A line's dipole needn't follow from the mean Born charges, since their principal values run from −2.61 to −0.39 for F.", "The lowest vibration at Γ, at 12 cm⁻¹, is too near zero to tell whether the crystal would distort.", "The remaining notes are on the crystal's structure and ground state.", "Without a U, the gap in r²SCAN of a compound with moments on an open d shell can be several times too narrow."]}, "run_times": {"this_property": ["r²SCAN finite-difference Γ-point phonons with their ground state (14 atoms, 96 k-points, spin-polarised): 6.7 min on 16 vCPUs (AMD EPYC).", "r²SCAN single point with Berry-phase polarisation, 22 runs (14 atoms, 7×7×7 k-mesh, spin-polarised): 31 to 52 s each on 16 vCPUs (AMD EPYC), summing to 17 min.", "HSE06 single point (14 atoms, 45 k-points, spin-polarised): 49 s on 16 vCPUs (AMD EPYC).", "HSE06 DFPT permittivity and Born charges with their ground state (14 atoms, 45 k-points, further k-points of its own for the field's response, spin-polarised): 9.3 min on 32 vCPUs (AMD EPYC).", "Together these used 11 vCPU-hours."]}}